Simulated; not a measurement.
{"formula": "NbP2Se6", "space_group": "P1", "property": "one free layer's structure and bands, and the energy to peel it off the crystal", "method": {"name": "r²SCAN+rVV10, with HSE06 for the gap that is marked so", "program": "dft", "known_error": "Layers with moments or a Hubbard U are all but untested against measurement, and in our tests of r²SCAN+rVV10 on others its exfoliation energies lay within the wide scatter of measurements for three crystals and 35% under the one measurement for a fourth, the gaps of 11 monolayers were on average a fifth narrower than tunnelling spectra give on a substrate (which itself narrows them), and the ionisation energies of three dichalcogenides were within 0.15 eV of the usual values on a substrate, so that with the narrow gaps their affinities came out 0.4 to 0.6 eV too large, while wide-gap BN's ionisation energy was 1.5 eV too small. Those tests were all without HSE06."}, "notes": ["Here k is in the reciprocal vectors of the layer's cell.", "The layer's values leave out spin–orbit coupling.", "The free layer keeps the order of spins that it has within the crystal, and no other was tried.", "The shortest contact between the crystal's layers is Se–Se.", "The layer was relaxed with about 14 Å of vacuum between its images, keeping its symmetry, and wasn't tested for distortions or unstable vibrations. Its cell is converged to about 0.3% by its stress, with any steps made between relaxations in fixed cells.", "The space group and the ground state are the bulk crystal's, as are the sizes of the errors in the later notes, though their warnings about the method hold for the layer too.", "The remaining notes are on the crystal's structure and ground state.", "Without a U, the gap in r²SCAN+rVV10 of a compound with moments on an open d shell can be several times too narrow.", "r²SCAN+rVV10 can choose the wrong magnetic order, or give one to a crystal that really has none."], "caution": "Some of these results are doubtful; see the notes after them.", "structure": {"free_layer": {"layer_group_in_its_standard_setting": "c211", "cell": {"a": 6.343, "b": 6.421, "gamma": 119.6}, "columns": ["element", "x", "y", "height_Å", "moment_within_its_sphere_μB"], "atoms": [["Nb", 0.0131, 0.0261, 0.0, 0.63], ["P", 0.3279, 0.6656, -1.097, 0.02], ["P", 0.3377, 0.6656, 1.097, 0.02], ["Se", 0.3017, 0.3209, -1.726, -0.01], ["Se", 0.6785, 0.9761, -1.696, -0.01], ["Se", 0.0118, 0.6911, -1.662, 0.01], ["Se", 0.6792, 0.6911, 1.662, 0.01], ["Se", 0.2976, 0.976, 1.696, -0.01], ["Se", 0.0192, 0.3209, 1.726, -0.01]], "relaxed_in": "r²SCAN+rVV10"}, "bulk_crystal": {"cell": {"a": 6.322, "b": 6.403, "c": 7.506, "alpha": 65.15, "beta": 65.25, "gamma": 60.44}, "sites": [["Nb", "1a", 0, 0, 0], ["P", "1a", 0.6291, 0.5879, 0.1646], ["P", "1a", 0.7304, 0.6987, 0.8297], ["Se", "1a", 0.0848, 0.3825, 0.7405], ["Se", "1a", 0.2516, 0.8746, 0.2546], ["Se", "1a", 0.4156, 0.7461, 0.7475], ["Se", "1a", 0.6155, 0.2143, 0.2565], ["Se", "1a", 0.796, 0.0425, 0.7402], ["Se", "1a", 0.9247, 0.5764, 0.2484]], "relaxed_in": "r²SCAN+rVV10", "starting_structure": "a calculated one from the Alexandria database"}}, "values": {"exfoliation_energy_meV_per_Å2": 16.8, "exfoliation_energy_meV_per_atom": 66, "layer_band_gap_eV": 0.67, "layer_gap_is_direct": null, "layer_least_direct_gap_within_one_spin_eV": 0.71, "layer_least_direct_gap_at": "a point near k = (0.35, 0.28)", "layer_band_gap_hse06_eV": 1.44, "layer_ionisation_energy_eV": 5.43, "layer_electron_affinity_eV": 4.76, "layer_magnetic_order": "ferromagnetic", "layer_net_moment_μB_per_formula_unit": 1.0, "layer_thickness_between_outermost_nuclei_Å": 3.45, "layer_strain_when_freed_percent": {"least": 0.2, "greatest": 0.3}, "layer_spacing_in_the_crystal_Å": 6.56, "shortest_contact_between_layers_Å": 3.77}, "ground_state": {"method": "r²SCAN+rVV10", "program": "dft", "energy_above_hull_meV_per_atom": 41, "magnetic_order": "ferromagnetic", "kind_of_order_is_decided_in_this_method": false}, "notes_on_the_results": {"notes": ["The layer's gap comes out indirect, with its valence top at a point near k = (0.09, 0.09) and its conduction bottom at a point near k = (0.33, 0.33), but by under 0.1 eV, too little for the method to settle.", "In HSE06, by the DFT code, at the same positions and without spin–orbit coupling, the layer's gap is 1.44 eV. The crystal's gap in HSE06 is 1.11 eV.", "The remaining notes are on the crystal's structure and ground state.", "The crystal's relaxation began in space group R3 with 9 atoms in the primitive cell, and didn't keep that symmetry.", "The magnetic order is undecided, since an order that lay near or below parallel spins in rougher runs has no final run on this structure."]}, "run_times": {"this_property": ["r²SCAN+rVV10 single point, 10 runs (36 atoms, spin-polarised): from 44 s (10 k-points, cell with vacuum) to 2.3 min (60 k-points) on 16 vCPUs (AMD EPYC), summing to 16 min.", "r²SCAN+rVV10 single point (9 atoms, 25 k-points, spin-polarised, cell with vacuum): 22 s on 4 vCPUs (AMD EPYC).", "r²SCAN+rVV10 relaxation in a fixed cell, 5 runs (36 atoms, 10 k-points, spin-polarised, cell with vacuum): from 98 s (6 steps) to 2.4 min (8 steps) on 16 vCPUs (AMD EPYC), summing to 9.8 min.", "r²SCAN+rVV10 single point with band energies, 3 runs (9 atoms, 25 k-points, spin-polarised, cell with vacuum): from 23 s (bands at 42 k-points) to 36 s (bands at 112 k-points) on 16 vCPUs (AMD EPYC), summing to 95 s.", "HSE06 single point with band energies, 2 runs (9 atoms, spin-polarised): 60 s (48 k-points, bands at 8 k-points) and 68 s (12 k-points, bands at 6 k-points, cell with vacuum) on 16 vCPUs (AMD EPYC).", "Together these used 7.9 vCPU-hours."]}}